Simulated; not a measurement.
{"formula": "Rb3SrCd2Br9", "space_group": "P-3m1", "property": "Bader charges", "method": {"name": "r²SCAN+rVV10, with Bader's analysis of the density", "program": "our DFT code", "known_error": "In our tests on over 100 crystals, our DFT code's and VASP's mean charges of an element differed by 0.01 e in the median, and by about 0.3 e at most, in perchlorates, where our DFT code's match a calculation with all the electrons."}, "notes": ["Sites are numbered by element in the order of the structure's list, and are given only where an element's atoms differ by 0.05 e or more.", "A Bader charge is not an oxidation state: in a salt it's usually smaller, and in an alloy it also counts how the atoms share the space.", "Our own script averages the atoms' charges, and gives any maximum of the density on a bond between two like atoms of a non-metal or metalloid to those atoms.", "The remaining notes are on the crystal's structure and ground state.", "The gap of a halide in r²SCAN+rVV10 is typically 25 to 35% too narrow, by our tests."], "values": {"mean_charges_e": {"Rb": 0.89, "Sr": 1.56, "Cd": 1.11, "Br": -0.72}, "charges_of_unlike_sites_e": {"Br1": -0.68, "Br2": -0.74}, "mean_basin_volumes_Å3": {"Rb": 33.0, "Sr": 18.3, "Cd": 16.3, "Br": 41.6}}, "structure": {"cell": {"a": 7.864, "c": 9.868}, "sites": [["Rb", "1a", 0, 0, 0], ["Rb", "2d", "1/3", "2/3", 0.3], ["Sr", "1b", 0, 0, 0.5], ["Cd", "2d", "1/3", "2/3", 0.8401], ["Br", "3e", 0.5, 0, 0], ["Br", "6i", 0.1703, 0.8297, 0.6827]], "relaxed_in": "r²SCAN+rVV10", "starting_structure": "a calculated one from the Alexandria database"}, "ground_state": {"method": "r²SCAN+rVV10", "program": "our DFT code", "energy_above_hull_meV_per_atom": 68, "magnetic_order": "none"}, "run_times": {"this_property": ["Our DFT code, r²SCAN+rVV10 single point with Bader charges (15 atoms, 100 k-points): 72 s on 4 vCPUs (Intel Xeon)."]}}